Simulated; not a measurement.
{"formula": "TlGa2Cl8", "space_group": "C2/m", "property": "refractive index and optical absorption", "method": {"name": "r²SCAN+rVV10 by independent particles, moved to HSE06's gap, without excitons, local fields, phonons or spin–orbit coupling", "program": "dft", "known_error": "We have no test on magnets, and in our tests on 54 other crystals with direct gaps over 1.2 eV, it missed the refractive index measured below the gap by 3% on average."}, "notes": ["The onsets share the error of HSE06's gap. We have no test on such magnets, and in our tests on 44 magnetic insulators of 3d metals HSE06 missed the measured gap by 0.7 eV on average.", "The remaining notes are on the crystal's structure and ground state.", "r²SCAN+rVV10 can choose the wrong magnetic order, or give one to a crystal that really has none."], "caution": "Some of these results are doubtful; see the notes after them.", "structure": {"cell": {"a": 12.838, "b": 7.533, "c": 6.466, "beta": 100.88}, "sites": [["Tl", "2a", 0, 0, 0], ["Ga", "4i", 0.1971, 0, 0.6601], ["Cl", "4i", 0.1844, 0, 0.3135], ["Cl", "4i", 0.3638, 0, 0.784], ["Cl", "8j", 0.1087, 0.2281, 0.7534]], "relaxed_in": "r²SCAN+rVV10", "starting_structure": "a calculated one from the Alexandria database"}, "values": {"refractive_index_at_long_wavelengths": 2.18, "electronic_permittivity": 4.76, "refractive_index_at_589_nm": 2.25, "refractive_index_at_589_nm_by_polarisation": {"along b": 2.01, "at 30° from a": 2.08, "at 41° from c": 2.62}, "birefringence_at_long_wavelengths": 0.433, "birefringence_at_589_nm": 0.614, "abbe_number": null, "onset_of_direct_absorption_at_1_per_μm_eV": 0.96, "onset_above_band_gap_eV": 0.05, "onset_of_direct_absorption_at_10_per_μm_eV": 0.96, "direct_absorption_at_589_nm_per_μm": 0.3, "efficiency_of_an_ideal_solar_cell_0.5_μm_thick_by_direct_absorption_percent": 12.6}, "ground_state": {"method": "r²SCAN+rVV10", "program": "dft", "energy_above_hull_meV_per_atom": 53, "magnetic_order": "antiferromagnetic"}, "notes_on_the_results": {"notes": ["Every transition is moved up by 0.56 eV, which makes the least direct gap 0.96 eV, as in HSE06. The band gap in HSE06 is 0.91 eV, and without phonons nothing is absorbed between the two.", "The transition across r²SCAN+rVV10's least direct gap is weak: its Kane energy 2|p|²/m is 0.16 eV, as a mean over polarisations. No transition at that point up to 3.0 eV higher has a mean Kane energy of 1 eV. But absorption is strong just above that gap, so the transition across the least direct gap doesn't describe the edge.", "Up to 8 eV, the mean ε₂, smoothed by 0.1 eV, has peaks of 1.7 at 2.3 eV, 1.7 at 2.7 eV, 0.75 at 4.9 eV and 2.3 at 6.7 eV.", "Light of 589 nm lies above the direct gap, so the index there is the real part of a complex one, which we haven't tested and which can change fast with the wavelength. The mean index rises by 0.1678 from 656 to 486 nm, for an Abbe number of 7.6, which doesn't count, since the crystal absorbs at or near those wavelengths.", "Sunlight (AM1.5G) offers 52.1 mA/cm² above the band gap of 0.91 eV, of which a film 500 nm thick on a mirror, with no reflection at its front, absorbs 22.8 by direct transitions. With only the radiative loss of a perfect absorber with that gap, a film's efficiency would be 12.6%. That is as uncertain as the absorption near the edge.", "The shift exceeds the gap that it corrects, so the strength of the absorption near the edge is uncertain. Where that absorption is strong, the index is uncertain too, even at long wavelengths. In a magnet one shift for all transitions is crude, and those within an ion's own shell, which colour many such crystals, are missing. Local fields would lower the index and the absorption most for light polarised perpendicular to its chains. If p, d or f levels of Tl form a band edge, spin–orbit coupling mixes them, which can brighten a weak or forbidden transition, though not one that parity forbids.", "The remaining notes are on the crystal's structure and ground state.", "The crystal's relaxation moved far from the starting structure.", "In r²SCAN+rVV10, a gap as narrow as this crystal's is often half the real one, or less.", "By the formula's charges, its Tl has a partly filled s shell, so in the real crystal those ions may split into two valences, and have no moments. In our tests the lowest forms of BaBiO₃, SrBiO₃ and BiO₂ had two Bi sites and no moments."]}, "run_times": {"this_property": ["HSE06 single point with band energies (22 atoms, 18 k-points, bands at 6 k-points, spin-polarised): 57 s on 32 vCPUs (Intel Xeon).", "r²SCAN+rVV10 single point with independent-particle optics (22 atoms, 180 k-points, 90-point k-mesh for the optics, 204 bands, k·p interpolation between the k-points, spin-polarised): 2.9 min on 16 vCPUs (Intel Xeon).", "r²SCAN+rVV10 single point with independent-particle optics (22 atoms, 180 k-points, 1 k-point for the optics, 29 empty bands, spin-polarised): 2.4 min on 16 vCPUs (Intel Xeon).", "Together these used 1.9 vCPU-hours."]}}